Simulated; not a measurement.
{"formula": "Sr2Bi2O5", "space_group": "Ima2", "property": "electric field gradients and quadrupole couplings", "method": {"name": "r²SCAN", "program": "dft", "known_error": "In our tests on 74 crystals, 83 quadrupole couplings of various elements lay typically 10% from the measured ones, and within 25% four times in five, though small ones can be far off."}, "notes": ["The gradients are for atoms at rest. Vzz is the tensor's principal value of largest size. A coupling is the size of eQVzz/h, for the isotope's tabulated quadrupole moment Q (Stone, IAEA, INDC(NDS)-0833, 2021, and for Bi arXiv:2503.19488). A site's number counts its element's sites in the structure's order. The gradients are calculated with harder PAW data than usual, which can change the gradients at elements other than Bi by about a tenth.", "Spin–orbit coupling is left out, which can move the gradients at and beside Bi. In our tests it moved some heavy elements' by next to nothing, and Bi's in Bi₂Se₃ by over half.", "The remaining notes are on the crystal's structure and ground state.", "With spin–orbit coupling a gap in r²SCAN is usually too narrow, so it needn't be nearer the real one than the gap without."], "caution": "Some of these results are doubtful; see the notes after them.", "values": {"sites": {"Sr": {"Vzz_1e21_V_per_m2": 7.19, "asymmetry": 0.6, "isotope": "87Sr", "quadrupole_coupling_size_MHz": 53.0, "highest_NQR_line_MHz": 8.57}, "Bi1": {"Vzz_1e21_V_per_m2": 48.9, "asymmetry": 0.63, "Vzz_axis": "at 88° to its shortest bond (to O)", "isotope": "209Bi", "quadrupole_coupling_size_MHz": 498, "highest_NQR_line_MHz": 80.3}, "Bi2": {"Vzz_1e21_V_per_m2": -38.7, "asymmetry": 0.13, "Vzz_axis": "at 42° to its shortest bond (to O)", "isotope": "209Bi", "quadrupole_coupling_size_MHz": 395, "highest_NQR_line_MHz": 65.7}, "O1": {"Vzz_1e21_V_per_m2": 8.19, "asymmetry": 0.0, "isotope": "17O", "quadrupole_coupling_size_MHz": 5.07, "highest_NQR_line_MHz": 1.52}, "O2": {"Vzz_1e21_V_per_m2": 4.68, "asymmetry": 0.8, "isotope": "17O", "quadrupole_coupling_size_MHz": 2.9, "highest_NQR_line_MHz": 0.792}, "O3": {"Vzz_1e21_V_per_m2": 6.2, "asymmetry": 0.67, "isotope": "17O", "quadrupole_coupling_size_MHz": 3.84, "highest_NQR_line_MHz": 1.07}}}, "structure": {"cell": {"a": 15.73, "b": 6.331, "c": 6.457}, "sites": [["Sr", "8c", 0.1205, 0.0137, 0], ["Bi", "4a", 0, 0, 0.4674], ["Bi", "4b", 0.25, 0.5129, 0.0379], ["O", "4b", 0.25, 0.2064, 0.9247], ["O", "8c", 0.0456, 0.2093, 0.7039], ["O", "8c", 0.146, 0.6363, 0.8644]], "relaxed_in": "r²SCAN", "starting_structure": "a calculated one from the Alexandria database"}, "ground_state": {"method": "r²SCAN", "program": "dft", "energy_above_hull_meV_per_atom": 121, "magnetic_order": "none"}, "notes_on_the_results": {"notes": ["By Löwdin's projections, Bi1's p orbital along the axis of Vzz holds 0.54 electrons, and the two across it 0.58 each on average; Bi2's p orbital along the axis of Vzz holds 0.72 electrons, and the two across it 0.56 each on average. These counts move charge from anions to cations, so they compare only between sites with like neighbours, and to about 0.03 electron. In our tests an imbalance of under 0.2 electron followed the gradient poorly.", "Where the asymmetry is near 1, Vzz's sign and axis say little.", "The remaining notes are on the crystal's structure and ground state.", "The crystal lies 121 meV per atom above another structure of this formula, one from the Materials Project in space group Pnma.", "Without spin–orbit coupling, a wide gap in r²SCAN of an oxide of Bi is typically within about 10% of the measured edge of absorption."]}, "run_times": {"this_property": ["r²SCAN single point with electric field gradients (18 atoms, 120 k-points, 800 eV cutoff): 77 s on 4 vCPUs (AMD EPYC).", "r²SCAN single point (18 atoms, 120 k-points): 38 s on 4 vCPUs (AMD EPYC).", "Together these used 7.7 vCPU-minutes."]}}